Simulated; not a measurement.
{"formula": "Ti5MnRh4", "space_group": "P4/mmm", "property": "magnetic ground state among collinear orders", "method": {"name": "r²SCAN", "program": "dft", "known_error": "On metals with no moment on V to Ni or in an f shell in our tests, it told rightly whether a magnet has a net moment or is an antiferromagnet in 4 of 7, gave moments to 7 of 18 that have no magnetic order, and made weak magnets' moments several times too large. Its competing phases and elements may have used any of our builds. Put on one zero, their energies agreed within 0.13 meV per atom in nine of ten, but about one magnetic run in fifty ended in another state."}, "notes": ["The moments are spins alone, and a site's is that within a sphere whose radius is about 0.4 of its atom's shortest bond.", "A label such as Ti1 counts that element's sites, in the structure's order.", "r²SCAN can give a metal moments that are too large, or that the real one lacks, and can choose the wrong order."], "caution": "Some of these results are doubtful; see the notes after them.", "values": {"magnetic_order": "antiferromagnetic", "kind_of_order_is_decided_in_this_method": false, "net_moment_μB_per_formula_unit": 0.0, "site_moments_μB": {"Ti1": [0.5, -0.5]}, "list_of_orders": [{"order": "the ground state's order (spins opposed in none of the Ti1–Ti1 pairs at 2.98 Å, none at 4.22 Å and all at 16.18 Å)", "energy_meV_per_magnetic_atom": 0.0}, {"order": "parallel spins", "energy_meV_per_magnetic_atom": 0}, {"order": "spins opposed in 1/4 of the Ti1–Ti1 pairs at 2.98 Å, half at 4.22 Å and none at 16.18 Å (0.4 μB on Ti)", "energy_meV_per_magnetic_atom": 14.4}, {"order": "spins opposed in half of the Ti1–Ti1 pairs at 2.98 Å, half at 4.22 Å and none at 16.18 Å (0.3 μB on Ti)", "energy_meV_per_magnetic_atom": 16.4}]}, "structure": {"cell": {"a": 2.983, "c": 16.179}, "sites": [["Ti", "1a", 0, 0, 0], ["Ti", "2g", 0, 0, 0.2087], ["Ti", "2g", 0, 0, 0.4119], ["Mn", "1d", 0.5, 0.5, 0.5], ["Rh", "2h", 0.5, 0.5, 0.1128], ["Rh", "2h", 0.5, 0.5, 0.3092]], "relaxed_in": "r²SCAN", "starting_structure": "a calculated one from the Alexandria database"}, "ground_state": {"method": "r²SCAN", "program": "dft", "energy_above_hull_meV_per_atom": 19}, "notes_on_the_results": {"notes": ["By their coarse meshes of k-points, the list's energies can be several meV off.", "The magnetic order is undecided, since the lowest states are too close to rank with confidence. One of them has a net moment of 0.5 μB per formula unit, and the values are for another. Spins are parallel out to 16.06 Å, and opposed in all of the Ti1–Ti1 pairs at 16.18 Å and in all at 16.45 Å. The spins form alternating (001) layers, 16.2 Å apart.", "This is the lowest state found from 13 collinear starts. The list's distances and energies, per magnetic atom, are from rougher runs with fewer k-points, on the structure relaxed from parallel spins. With the full k-points, and relaxed only where that promised a gain, this state lies 0.8 meV per magnetic atom below parallel spins. Relaxing this order promised next to no gain, so its structure is the one to which the parallel start relaxed. The list leaves out further states, from +17.7 up. The atoms that count as magnetic here are 1/5 of the Ti."]}}